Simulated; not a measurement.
{"formula": "LaPuBr6", "space_group": "R-3", "property": "magnetic ground state among collinear orders", "method": {"name": "r²SCAN+rVV10", "program": "dft", "known_error": "On compounds of Ce, Yb and the actinides in our tests, it told rightly whether a magnet has a net moment or is an antiferromagnet in 29 of 41, and gave moments to 30 of 43 that have no magnetic order."}, "notes": ["The moments are spins alone, and a site's is that within a sphere whose radius is about 0.4 of its atom's shortest bond.", "The values with spin–orbit coupling rest on a further run, with no atom moved and the spins started along c. All the others leave it out. A small change in an actinide's spin doesn't show that the coupling matters little.", "A partly filled 5f shell has several states in r²SCAN, and a calculation can end in one that is up to 0.1 eV per atom above the lowest, with another gap and another ranking of the magnetic orders.", "The moments on plutonium are the spins alone, without the orbital moment, which opposes the spin and is usually as large or larger. The real moments on plutonium, and their order, may be quite different, or they may vanish. With five 5f electrons plutonium's real moment is about 1 μB at most, and with six it is zero, so a larger spin here doesn't mean a larger real moment.", "r²SCAN puts the filled 5f levels of plutonium too high and the empty ones too low, so the real gap may be much wider than r²SCAN's, as it was by 1.5 to 2 eV in our tests of three dioxides.", "With spin–orbit coupling a gap in r²SCAN+rVV10 is usually too narrow, so it needn't be nearer the real one than the gap without."], "caution": "Some of these results are doubtful; see the notes after them.", "values": {"magnetic_order": "ferromagnetic", "kind_of_order_is_decided_in_this_method": false, "net_moment_μB_per_formula_unit": 5.0, "magnetisation_T": 0.21, "site_moments_μB": {"Pu": 4.8}, "with_spin_orbit": {"sizes_of_spin_moments_μB": {"Pu": 4.63}, "net_spin_moment_μB_per_formula_unit": 4.86}, "without_it_on_the_same_k_points": {"sizes_of_spin_moments_μB": {"Pu": 4.8}, "net_spin_moment_μB_per_formula_unit": 5.0}, "list_of_orders_from_another_structure_or_filling": [{"order": "parallel spins", "energy_meV_per_magnetic_atom": 0}, {"order": "spins opposed in none of the Pu–Pu pairs at 7.01 Å and all at 7.76 Å", "energy_meV_per_magnetic_atom": 4.7}, {"order": "spins opposed in all of the Pu–Pu pairs at 7.01 Å and none at 7.76 Å", "energy_meV_per_magnetic_atom": 5.7}, {"order": "spins opposed in half of the Pu–Pu pairs at 7.01 Å and none at 7.76 Å", "energy_meV_per_magnetic_atom": 5.8}]}, "structure": {"cell": {"a": 7.018, "c": 19.892}, "sites": [["La", "3a", 0, 0, 0], ["Pu", "3b", 0, 0, 0.5], ["Br", "18f", -0.0169, 0.3273, 0.5825]], "relaxed_in": "r²SCAN+rVV10", "starting_structure": "a calculated one from the Alexandria database"}, "ground_state": {"method": "r²SCAN+rVV10", "program": "dft", "energy_above_hull_meV_per_atom": 92}, "notes_on_the_results": {"notes": ["By their coarse meshes of k-points, the list's energies can be several meV off.", "The runs in the list of orders had another structure, spin state or filling of the orbitals than the ground state, so their energies don't measure the coupling of its spins.", "The magnetic order is undecided, since the lowest states are too close to rank with confidence. One of them has opposed spins and no net moment, and the values are for another.", "This is the lowest state found from 12 collinear starts. The list's distances and energies, per Pu, are from rougher runs with fewer k-points, on one structure close to the final one. With the two compared states relaxed and with the full k-points, the best other state (spins opposed in all of the pairs at 7.01 Å and all at 7.76 Å) lies 0.1 meV per Pu higher. The list leaves out further states, from +5.8 up.", "Parallel spins gain 289 meV per Pu on leaving the crystal's symmetry, under which the electrons share a degenerate level's orbitals equally. That comes from filling some of those orbitals rather than others, together with the distortion, and mostly from the filling if the atoms hardly move.", "Spin–orbit coupling, which the search of orders leaves out, splits an f shell's levels by itself, so the real crystal may gain nothing by distorting.", "A distortion to a lower symmetry strains the crystal by up to 0.4%, which is averaged out in the structure that is given."]}}